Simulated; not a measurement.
{"formula": "Ca2AuN", "space_group": "Cmcm", "property": "surface energy and work function", "of": {"face": "(0 2 1)", "termination": "CaAu, with N at 0.81 Å beneath it as cut"}, "method": {"name": "r²SCAN on a slab", "program": "dft", "known_error": "In our r²SCAN tests, work functions were 0.2 eV too low on average and up to 0.7 (37 faces of 16 crystals), and five elements' mean surface energies within 21% of measurement; compounds' are untested."}, "notes": ["The surface stress is rough: in our test on one face of a metal, it went from 0.8 to 1.9 N/m with the mesh and the thickness.", "The cut breaks 16.5 Ca–Au (3.19 to 3.24 Å), 5.5 Ca–N (2.49 Å) and 2.7 Au–Au (2.86 Å) bonds per nm², for the two new faces together.", "The slab is bare and stoichiometric. A learned potential (PET-OMat) chose its cut and starting positions, from which r²SCAN relaxed it. A reconstruction may have been missed, and no other thickness was tried.", "The values leave out spin–orbit coupling."], "caution": "The crystal's structure or ground state is in some doubt; see the notes after the results.", "structure": {"cell": {"a": 3.532, "b": 18.121, "c": 4.915}, "sites": [["Ca", "4c", 0, 0.1044, 0.25], ["Ca", "4c", 0, 0.2838, 0.25], ["Au", "4c", 0, 0.4596, 0.25], ["N", "4c", 0, 0.6933, 0.25]], "relaxed_in": "r²SCAN", "starting_structure": "a measured one from the Crystallography Open Database", "slab": {"atoms": 24, "thickness_A": 13.0, "surface_cell": {"a": 3.53, "b": 10.46, "gamma": 99.7}}}, "values": {"surface_energy_J_per_m2": 0.82, "work_function_eV": 2.86, "tensile_surface_stress_averaged_over_directions_N_per_m": 0.6, "outer_atoms_move_out_from_slab_middle_A": {"Ca": -0.11, "Au": 0.0}}, "ground_state": {"method": "r²SCAN", "program": "dft", "energy_above_hull_meV_per_atom": 0, "magnetic_order": "none"}, "notes_on_the_results": {"notes": ["The remaining notes are on the crystal's structure and ground state.", "The ground state's bands, in r²SCAN, touch or overlap only slightly, and that functional can close a real gap."]}, "run_times": {"this_property": ["The learned potential PET-OMat, first guess at the structure, which DFT may not use (8 atoms): 7 s on 4 vCPUs (Intel Xeon).", "The learned potential PET-OMat, screening and relaxations of candidate slabs, 3 runs (at most 128 atoms): from 31 s (1 face) to 3.2 min (14 faces) on 16 vCPUs (AMD EPYC), summing to 4.3 min.", "r²SCAN relaxation in a fixed cell, 3 runs (cell with vacuum, 4 steps): from 21 s (16 atoms, 88 k-points) to 48 s (24 atoms, 44 k-points) on 16 vCPUs (AMD EPYC), summing to 1.8 min.", "r²SCAN single point, 6 runs: from 17 s (16 atoms, 176 k-points, cell with vacuum) to 52 s (24 atoms, 96 k-points, cell with vacuum) on 16 vCPUs (AMD EPYC), summing to 3.4 min.", "Together these used 2.5 vCPU-hours.", "These runs were for 3 cuts of its faces together."]}}